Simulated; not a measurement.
{"formula": "Y3Pt2", "space_group": "P-3m1", "property": "plasma frequency and Fermi velocity", "method": {"name": "r²SCAN", "program": "The DFT code and BoltzTraP2 26.3.1", "known_error": "In our tests on 28 metals, its plasma frequencies missed the measured ones by 13% in the median and were mostly too high, most of all in the magnets Fe and FeSn, at 1.7 and 2.6 times the measured."}, "notes": ["BoltzTraP2 interpolated the bands from 210 irreducible k-points. The sums over the Fermi surface are at 300 K, without spin–orbit coupling. The plasma frequency is Drude's, unscreened. All electrons are taken to have one mean free path λ, which isn't calculated. Correlations that make electrons heavier are left out."], "structure": {"cell": {"a": 4.856, "c": 6.031}, "sites": [["Y", "1a", 0, 0, 0], ["Y", "2d", "1/3", "2/3", 0.3355], ["Pt", "2d", "1/3", "2/3", 0.8242]], "relaxed_in": "r²SCAN", "starting_structure": "a calculated one from the Alexandria database"}, "values": {"plasma_frequency_eV": 3.84, "rms_fermi_velocity_1e5_m_per_s": 5.59, "resistivity_times_mean_free_path_1e-16_ohm_m2": 19.1, "lowest_plasma_frequency_eV": 3.78, "highest_plasma_frequency_eV": 3.96, "resistivity_times_mean_free_path_along_best_axis_1e-16_ohm_m2": 18.3, "resistivity_times_mean_free_path_along_worst_axis_1e-16_ohm_m2": 19.6}, "ground_state": {"method": "r²SCAN", "program": "dft", "energy_above_hull_meV_per_atom": 29, "magnetic_order": "none"}, "notes_on_the_results": {"notes": ["The plasma frequency is 3.78 eV in the ab plane and 3.96 along c, with a root mean square of 3.84. On their own k-mesh, these sums have 0.45 states per eV and atom at the Fermi level.", "The resistivity times λ is 19.6 × 10⁻¹⁶ Ω m² in the ab plane and 18.3 along c, with a harmonic mean of 19.1.", "The remaining notes are on the crystal's structure and ground state.", "Another structure of this formula, one built by analogy with a form of Y₃Pd₂, in space group R-3, lies 19 meV per atom below the crystal."]}, "run_times": {"this_property": ["r²SCAN single point with band energies, 3 runs (5 atoms, 448 k-points): from 13 s (bands at 94 k-points) to 19 s (bands at 320 k-points) on 4 vCPUs (Intel Xeon), summing to 48 s.", "BoltzTraP2, band interpolation and Boltzmann transport, 2 runs (5 atoms): 3 s (3 bands, 94 irreducible k-points) and 3 s (4 bands, 210 irreducible k-points) on 4 vCPUs (AMD EPYC).", "Together these used 3.6 vCPU-minutes."]}}